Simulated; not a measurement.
{"formula": "Sr2MnTaO6", "space_group": "C2/m", "property": "magnetic ground state among collinear orders", "method": {"name": "r²SCAN+U (U = 1.7 eV on Mn)", "program": "dft", "known_error": "On oxides and halides with a U in our tests, it told rightly whether a magnet has a net moment or is an antiferromagnet in 158 of 184, missed measured ordered moments by 0.3 μB on average, and gave an order to 10 of 11 that really have none. Its competing phases and elements may have used one too. Put on one zero, their energies agreed within 0.13 meV per atom in nine of ten, but about one magnetic run in fifty ended in another state."}, "notes": ["The moments are spins alone, and a site's is that within a sphere whose radius is about 0.4 of its atom's shortest bond.", "A label such as Mn1 counts that element's sites, in the structure's order.", "The values with spin–orbit coupling rest on a further run, with no atom moved and the spins started along c. All the others leave it out.", "In our tests on oxides, the gap in r²SCAN with a U missed measured ones by 0.5 eV on average, and was about as often too wide as too narrow."], "caution": "Some of these results are doubtful; see the notes after them.", "values": {"magnetic_order": "antiferromagnetic", "kind_of_order_is_decided_in_this_method": true, "net_moment_μB_per_formula_unit": 0.0, "site_moments_μB": {"Mn1": [3.34, -3.34], "Mn2": [3.32, -3.32], "O1": [0.04, -0.04]}, "with_spin_orbit": {"sizes_of_spin_moments_μB": {"Mn": 3.33}}, "without_it_on_the_same_k_points": {"sizes_of_spin_moments_μB": {"Mn": 3.33}}, "list_of_orders": [{"order": "the ground state's order (spins opposed in all of the Mn1–Mn1 pairs at 5.59 Å, 2/3 of the Mn1–Mn2 pairs at 5.62 Å and half of the Mn1–Mn1 pairs at 5.63 Å)", "energy_meV_per_magnetic_atom": -6.8}, {"order": "spins opposed in none of the Mn1–Mn1 pairs at 5.59 Å, 2/3 of the Mn1–Mn2 pairs at 5.62 Å and all of the Mn1–Mn1 pairs at 5.63 Å", "energy_meV_per_magnetic_atom": -4.9}, {"order": "parallel spins", "energy_meV_per_magnetic_atom": 0}]}, "structure": {"cell": {"a": 9.771, "b": 5.587, "c": 9.737, "beta": 109.57}, "sites": [["Sr", "4i", 0.1171, 0, 0.3703], ["Sr", "4i", 0.3656, 0, 0.1171], ["Mn", "2a", 0, 0, 0], ["Mn", "2d", 0, 0.5, 0.5], ["Ta", "4i", 0.2579, 0, 0.7452], ["O", "4i", 0.124, 0, 0.8518], ["O", "4i", 0.4175, 0, 0.6521], ["O", "8j", 0.1255, 0.2456, 0.1173], ["O", "8j", 0.1509, 0.2442, 0.6101]], "relaxed_in": "r²SCAN+U (U = 1.7 eV on Mn)", "starting_structure": "a calculated one from the Materials Project"}, "ground_state": {"method": "r²SCAN+U", "program": "dft", "energy_above_hull_meV_per_atom": 0}, "notes_on_the_results": {"notes": ["By their coarse meshes of k-points, the list's energies can be several meV off.", "Spins are opposed in all of the Mn1–Mn1 pairs at 5.59 Å and in all of the Mn2–Mn2 pairs at 5.59 Å. The spins form alternating (111) layers, 4.0 Å apart.", "This is the lowest state found from nine collinear starts. The list's distances and energies, per Mn, are from rougher runs with fewer k-points, on the structure relaxed from parallel spins. With the full k-points, and relaxed only where that promised a gain, this state lies 6.6 meV per Mn below parallel spins. Relaxing this order promised next to no gain, so its structure is the one to which the parallel start relaxed. The list leaves out further states, from +2.7 up.", "The electrons with a U may settle in several states, and this is the lowest that a search found in this cell."]}}